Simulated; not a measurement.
{"formula": "SrPa2PuO8", "space_group": "I-4m2", "property": "relaxed structure and formation energy", "method": {"name": "r²SCAN", "program": "dft", "known_error": "On compounds of Pa to Cm in our tests, with or without rVV10, it missed over 50 measured formation enthalpies by 0.07 to 0.08 eV per atom and 147 volumes by 2.2% on average."}, "notes": ["A learned potential took the relaxation's first steps, and DFT finished it. No distortion of lower symmetry was looked for, except any that an order of spins or orbitals brings, so the crystal may be unstable against one.", "The values with spin–orbit coupling rest on a further run, with no atom moved and the spins started along c. All the others leave it out. With Pa to Cm we haven't tested the coupling's effect on the formation energy against measurement, and it can differ much between functionals and between programs.", "The hull is built from a list of measured and predicted phases of these elements, in the same method. Most of those were relaxed by a learned potential and then loosely by DFT, which in a few left the potential's cell as it was.", "In our tests the cohesive energies of Th to Cm missed by up to 1 eV per atom.", "The density takes Pu's mass number as 244.", "A label such as Pa1 counts that element's sites, in the structure's order.", "Our list of phases has no other structure of this formula, so none was compared.", "Few compounds of Pa have been made, so a missing competing phase is likelier than usual.", "A partly filled 5f shell has several states in r²SCAN, and a calculation can end in one that is up to 0.1 eV per atom above the lowest, with another gap and another ranking of the magnetic orders.", "The moments on plutonium are the spins alone, without the orbital moment, which opposes the spin and is usually as large or larger. The real moments on plutonium, and their order, may be quite different, or they may vanish.", "Protactinium and plutonium have no stable isotopes, so this crystal is radioactive.", "r²SCAN can choose the wrong magnetic order, or give one to a crystal that really has none."], "caution": "Some of these results are doubtful; see the notes after them.", "structure": {"cell": {"a": 5.46, "c": 10.803}, "sites": [["Sr", "2a", 0, 0, 0], ["Pa", "2b", 0, 0, 0.5], ["Pa", "2c", 0, 0.5, 0.25], ["Pu", "2d", 0, 0.5, 0.75], ["O", "16j", 0.2326, 0.2399, 0.3703]], "relaxed_in": "r²SCAN", "before_relaxation": {"source": "a calculated one from the Alexandria database", "space_group": "I-4m2", "cell": {"a": 5.484, "c": 10.86}, "sites": [["Sr", "2a", 0, 0, 0], ["Pa", "2b", 0, 0, 0.5], ["Pa", "2c", 0, 0.5, 0.25], ["Pu", "2d", 0, 0.5, 0.75], ["O", "16j", 0.2327, 0.2392, 0.37]]}}, "values": {"formation_energy_eV_per_atom": -3.76, "energy_above_hull_meV_per_atom": 33, "cohesive_energy_eV_per_atom": 7.14, "band_gap_eV": 1.13, "gap_is_direct": false, "least_direct_gap_eV": 1.23, "density_g_per_cm3": 9.51, "volume_Å3_per_atom": 13.42, "magnetic_order": "ferromagnetic", "kind_of_order_is_decided_in_this_method": false, "net_moment_μB_per_formula_unit": 4.0, "formation_energy_with_spin_orbit_eV_per_atom": -3.784, "band_gap_with_spin_orbit_eV": 1.07, "dimensions_of_bonding": 3, "is_polar": false, "nearest_neighbours_Å": {"Pa–O": 2.3, "Pu–O": 2.35, "Sr–O": 2.47}, "neighbours": {"Sr": "8 O at 2.47 Å [SrO₈ cube]", "Pa1": "8 O at 2.30 Å [PaO₈ cube]", "Pa2": "8 O at 2.31 Å [PaO₈ cube]", "Pu": "8 O at 2.35 Å [PuO₈ cube]", "O": "2 Pa at 2.30 and 2.31 Å, 1 Pu at 2.35 Å and 1 Sr at 2.47 Å"}, "shortest_distances_of_other_pairs_Å": {"Sr–Pa": 3.84, "Sr–Pu": 3.84, "Pa–Pa": 3.84, "Pa–Pu": 3.84}, "lowest_mixture_of_other_formulas": [{"formula": "SrPa2O6", "space_group": "C2/m", "share_of_atoms": 0.75, "formation_energy_eV_per_atom": -3.865, "structure_is_from": "our own calculations"}, {"formula": "PuO2", "space_group": "Fm-3m", "share_of_atoms": 0.25, "formation_energy_eV_per_atom": -3.581, "structure_is_from": "the Materials Project"}], "energy_above_that_mixture_meV_per_atom": 33}, "notes_on_the_results": {"notes": ["Opposed spins lay about as low or lower in the rougher runs, and that order may not have been relaxed in the structure by which parallel spins then gained, so the kind of order isn't decided.", "Through its 8 O, Sr shares edges with 8 Pa and 4 Pu. Through its 8 O, each Pa shares edges with 4 Sr, 4 Pa and 4 Pu. Through its 8 O, Pu shares edges with 4 Sr and 8 Pa.", "The formation energy is relative to fcc Sr (ferromagnetic in r²SCAN, unlike the real metal; the moments lower that metal by about 8 meV per Sr atom), tetragonal Pa, distorted δ-Pu (not its usual form, antiferromagnetic in r²SCAN, unlike the real metal) and O₂ molecules.", "A distortion to a lower symmetry strains the crystal by up to 0.3%, which is averaged out in the structure that is given.", "The band gap is indirect, from the zone-boundary point k = (0.5, 0, 0.5) to Γ. Both edges of the gap belong to the majority spin. The least direct gap within one spin lies at the zone-boundary point k = (0.5, 0, 0.5). r²SCAN puts the filled 5f levels of plutonium too high and the empty ones too low, so the real gap may be much wider than r²SCAN's, as it was by 1.5 to 2 eV in our tests of three dioxides. Here k is in the reciprocal axes of the conventional cell."]}, "run_times": {"relaxation_and_ground_state": ["The learned potential PET-OMat, first guess at the structure, which DFT may not use (12 atoms): 7 s on 4 vCPUs (Intel Xeon).", "r²SCAN single point, 7 runs (12 atoms, spin-polarised): from 51 s (75 k-points) to 2.9 min (245 k-points) on 4 vCPUs (Intel Xeon), summing to 11 min.", "r²SCAN single point, 8 runs (spin-polarised): from 41 s (24 atoms, 100 k-points, light settings) to 4.5 min (24 atoms, 120 k-points) on 16 vCPUs (Intel Xeon), summing to 18 min.", "r²SCAN relaxation, 3 runs (spin-polarised): from 94 s (12 atoms, 245 k-points, 6 steps) to 4.6 min (24 atoms, 30 k-points, 8 steps) on 16 vCPUs (Intel Xeon), summing to 8.2 min.", "r²SCAN single point with band energies, 2 runs (12 atoms, 240 k-points, spin-polarised): 1.7 min (bands at 115 k-points) and 2.4 min (bands at 38 k-points) on 16 vCPUs (Intel Xeon).", "r²SCAN single point with band energies (12 atoms, 36 k-points, bands at 14 k-points, spin-polarised): 2.0 min on 4 vCPUs (Intel Xeon).", "r²SCAN+SOC single point with band energies (12 atoms, 36 k-points, bands at 14 k-points): 3.2 min on 16 vCPUs (Intel Xeon).", "Together these used 9.9 vCPU-hours."]}}